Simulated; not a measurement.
{"formula": "Sr2CaMoO6", "space_group": "C2/m", "property": "spin–orbit splittings at the band edges", "method": {"name": "r²SCAN with spin–orbit coupling", "program": "dft", "known_error": "In our tests on 11 semiconductors with no atom heavier than tellurium, r²SCAN's split-off energies were typically 5% under the measured ones (in Carrier and Wei, arXiv:cond-mat/0403409), while its gaps are usually too narrow, and its spin splittings have had only one test against measurement (Sakano et al., arXiv:1205.3005)."}, "notes": ["The bands, and so the gap, were made self-consistent with spin–orbit coupling, with no atom moved.", "The crystal has an inversion, which with time reversal keeps every level twofold, so no band's spins are split.", "Coordinates of k are in the reciprocal axes of the conventional cell.", "The remaining notes are on the crystal's structure and ground state.", "The gap in r²SCAN is typically 20 to 30% too narrow, by our tests."], "structure": {"cell": {"a": 9.947, "b": 5.778, "c": 5.852, "beta": 124.75}, "sites": [["Sr", "4i", 0.2472, 0, 0.734], ["Ca", "2a", 0, 0, 0], ["Mo", "2d", 0, 0.5, 0.5], ["O", "4i", 0.2755, 0, 0.1862], ["O", "8j", 0.0505, 0.2669, 0.3255]], "relaxed_in": "r²SCAN", "starting_structure": "a calculated one from the Open Quantum Materials Database"}, "values": {"r²SCAN_gap_without_the_coupling_eV": 2.67, "r²SCAN_gap_with_the_coupling_eV": 2.67, "valence_top_at": "zone-boundary point k = (0, 0, 0.5)", "conduction_bottom_at": "zone-boundary point k = (1, 0, 0)", "valence_spin_splitting_meV": 0, "valence_spin_splitting_coefficient_α_eV_Å": 0, "conduction_spin_splitting_meV": 0, "conduction_spin_splitting_coefficient_α_eV_Å": 0}, "measured": ["Measured on Sr2CaMoO6 (P21/c): band gap 2.7 eV (powder, diffuse reflectance).", "Measured on Sr2CaMoO6 (P21/c): optical gap 2.7 eV (at room temperature, from the onset of optical absorption)."], "ground_state": {"method": "r²SCAN", "program": "dft", "energy_above_hull_meV_per_atom": 10, "magnetic_order": "none"}, "notes_on_the_results": {"notes": ["Without the coupling, neither edge is a threefold level that lies clear of the other bands, so no split-off energy is given.", "The remaining notes are on the crystal's structure and ground state.", "The crystal's relaxation began in space group P-1 with 10 atoms in the primitive cell, and ended within 0.03 Å of the higher symmetry of space group C2/m.", "The crystal lies 10 meV per atom above another structure of this formula, a measured one (COD 1536764) in space group P2_1/c."]}, "run_times": {"this_property": ["r²SCAN+SOC single point with band energies (10 atoms, 4×4×4 k-mesh, with a search for the band edges over many further k-points): 16 s on 16 vCPUs (Intel Xeon)."]}}